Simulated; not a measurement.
{"series": "Wet etching of In(OH)₂(H₂O)–OGa(OH)₂(H₂O), with 3 further water molecules", "what_changes": "the etchant", "about": "These values are gathered from the members' own records, and the series may have further members that aren't given here. A pair of members is compared in the methods that have both. The methods disagree on it if two put it in opposite orders, each by more than any stated margin, and it's otherwise too close to tell if one is within that margin. Signs are counted likewise. A percentage is null where the mean size is within the margin. Agreement between methods doesn't show that they're right.", "quantities": [{"quantity": "the free-energy barrier at 25 °C, in kJ/mol, as the largest rise from the separate reactants, their complex or an intermediate", "methods_and_checks": ["Each cluster is a free molecule, whose name gives the bond that breaks after a dash, or as atoms 1 and 2 of its SMILES, and one step's rate isn't a film's etch rate. The functionals' values are def2-TZVPD single points by PySCF 2.15.1, in SMD water unless another continuum is named, on B3LYP-D4's structures, which a learned potential proposed, and with B3LYP-D4's vibrations. Any CCSD(T) is Psi4 1.11's DLPNO, with MP2's correction to the basis limit and ωB97M-V's solvation. The separate reactants are the cluster alone, and the etchant with its waters, each at 1 mol/L but for water, which is pure. Every method's barrier is along the path whose top is the lowest found by ωB97M-V, though it may start from a minimum beside that path, and every method's highest free energy is on that same path, which needn't be the lowest by the other methods. These calculations missed their check against measurements. ωB97M-V's barriers are 13 kJ/mol (17%) off on average for molecules in water, and order 49 of 53 clearly different pairs rightly, but its differences are about as far off as the measured ones are large. Against films' etch rates it's 27 kJ/mol (30%) off for Si, Ge and their compounds, and 44 (54%) too low for metals' oxides. It orders only 24 of 35 clear pairs of films rightly, and wrongly makes nitride faster than silica in dilute HF, and Ge slower than Si in H₂O₂.", "A metal starts with at most four neighbours here, fewer than it has in many solids, and so may react far more easily than its film. Its levels include its uptake of water, which is taken to be fast, so they aren't like for like with a nonmetal's. It can take up only the case's own few waters, which it shares with any second metal, so it may still have too few.", {"for": ["HF with H₃O⁺", "HCl"], "about": "The etchant's parts start together, and the cost of bringing them together from a dilute bath is left out."}], "members": [{"member": "HF", "note": "Binding first. The cluster's form has OH(Ga) and OH(Ga)(In) in place of the named form's O(Ga)(In) and OH₂(Ga), since none was found that is clearly lower by ωB97M-V.", "ωB97M-V": 42.0, "PBE0-D3(BJ)": 40.7, "r²SCAN-D4": 38.4, "LC-ωPBE-D3(BJ)": 39.3, "ωB97M-V in C-PCM": 53.2}, {"member": "F⁻", "note": "Binding first. The cluster's form has OH(Ga) and OH(Ga)(In) in place of the named form's O(Ga)(In) and OH₂(Ga), since none was found that is clearly lower by ωB97M-V.", "ωB97M-V": 29.9, "PBE0-D3(BJ)": 26.7, "r²SCAN-D4": 28.1, "LC-ωPBE-D3(BJ)": 30.3, "ωB97M-V in C-PCM": 33.9}, {"member": "HF₂⁻", "note": "Binding first. The cluster's form has OH(Ga) and OH(Ga)(In) in place of the named form's O(Ga)(In) and OH₂(Ga), since none was found that is clearly lower by ωB97M-V.", "ωB97M-V": 44.0, "PBE0-D3(BJ)": 38.7, "r²SCAN-D4": 40.0, "LC-ωPBE-D3(BJ)": 41.9, "ωB97M-V in C-PCM": 51.1}, {"member": "HF with H₃O⁺", "note": "Binding first. Its zero leaves out the coming together of HF and H₃O⁺ from a dilute bath, whose free energy is +21 kJ/mol by ωB97M-V at 1 mol/L, from three waters round each. The cluster's form has OH(Ga) and OH(Ga)(In) in place of the named form's O(Ga)(In) and OH₂(Ga), since none was found that is clearly lower by ωB97M-V.", "ωB97M-V": 45.3, "PBE0-D3(BJ)": 48.9, "r²SCAN-D4": 43.9, "LC-ωPBE-D3(BJ)": 48.8, "ωB97M-V in C-PCM": 42.1}, {"member": "H₃PO₄", "note": "Binding first. The cluster's form has OH(Ga) and OH(Ga)(In) in place of the named form's O(Ga)(In) and OH₂(Ga), since none was found that is clearly lower by ωB97M-V.", "ωB97M-V": 43.6, "PBE0-D3(BJ)": 44.6, "r²SCAN-D4": 38.4, "LC-ωPBE-D3(BJ)": 45.3, "ωB97M-V in C-PCM": 39.5}, {"member": "HCl", "note": "Binding first. Its zero leaves out the coming together of Cl⁻ and H₃O⁺ from a dilute bath, whose free energy is +22 kJ/mol by ωB97M-V at 1 mol/L, from three waters round each. The cluster's form has OH(Ga) and OH(Ga)(In) in place of the named form's O(Ga)(In) and OH₂(Ga), since none was found that is clearly lower by ωB97M-V.", "ωB97M-V": 36.9, "PBE0-D3(BJ)": 30.3, "r²SCAN-D4": 32.6, "LC-ωPBE-D3(BJ)": 33.6, "ωB97M-V in C-PCM": 42.2}, {"member": "H₂O₂, keeping its O–O bond", "note": "Binding first. The cluster's form has OH(Ga) and OH(Ga)(In) in place of the named form's O(Ga)(In) and OH₂(Ga), since none was found that is clearly lower by ωB97M-V.", "ωB97M-V": 39.4, "PBE0-D3(BJ)": 44.0, "r²SCAN-D4": 37.2, "LC-ωPBE-D3(BJ)": 44.1, "ωB97M-V in C-PCM": 37.8}], "agreement": {"margin": 4.0, "all methods": {"on_each_member's_sign": {"agree": 7, "disagree": 0}, "on_each_pair's_order": {"agree": 7, "disagree": 7, "too_close_to_tell": 7}}, "PBE0-D3(BJ) against ωB97M-V": {"on_each_member's_sign": {"agree": 7, "disagree": 0}, "on_each_pair's_order": {"agree": 10, "disagree": 1, "too_close_to_tell": 10}, "mean_difference": -1.03, "mean_absolute_difference_as_percent_of_the_mean_size": 9.1, "mean_absolute_difference_in_changes_between_members_as_percent_of_their_mean_size": 86.1}, "r²SCAN-D4 against ωB97M-V": {"on_each_member's_sign": {"agree": 7, "disagree": 0}, "on_each_pair's_order": {"agree": 11, "disagree": 0, "too_close_to_tell": 10}, "mean_difference": -3.21, "mean_absolute_difference_as_percent_of_the_mean_size": 8.0, "mean_absolute_difference_in_changes_between_members_as_percent_of_their_mean_size": 28.2}, "LC-ωPBE-D3(BJ) against ωB97M-V": {"on_each_member's_sign": {"agree": 7, "disagree": 0}, "on_each_pair's_order": {"agree": 10, "disagree": 0, "too_close_to_tell": 11}, "mean_difference": 0.314, "mean_absolute_difference_as_percent_of_the_mean_size": 6.5, "mean_absolute_difference_in_changes_between_members_as_percent_of_their_mean_size": 62.2}, "ωB97M-V in C-PCM against ωB97M-V": {"on_each_member's_sign": {"agree": 7, "disagree": 0}, "on_each_pair's_order": {"agree": 9, "disagree": 0, "too_close_to_tell": 12}, "mean_difference": 2.67, "mean_absolute_difference_as_percent_of_the_mean_size": 13.0, "mean_absolute_difference_in_changes_between_members_as_percent_of_their_mean_size": 113.6}}}, {"quantity": "the path's highest free energy above the separate reactants at 25 °C, in kJ/mol", "methods_and_checks": ["Each cluster is a free molecule, whose name gives the bond that breaks after a dash, or as atoms 1 and 2 of its SMILES, and one step's rate isn't a film's etch rate. The functionals' values are def2-TZVPD single points by PySCF 2.15.1, in SMD water unless another continuum is named, on B3LYP-D4's structures, which a learned potential proposed, and with B3LYP-D4's vibrations. Any CCSD(T) is Psi4 1.11's DLPNO, with MP2's correction to the basis limit and ωB97M-V's solvation. The separate reactants are the cluster alone, and the etchant with its waters, each at 1 mol/L but for water, which is pure. Every method's barrier is along the path whose top is the lowest found by ωB97M-V, though it may start from a minimum beside that path, and every method's highest free energy is on that same path, which needn't be the lowest by the other methods. These calculations missed their check against measurements. ωB97M-V's barriers are 13 kJ/mol (17%) off on average for molecules in water, and order 49 of 53 clearly different pairs rightly, but its differences are about as far off as the measured ones are large. Against films' etch rates it's 27 kJ/mol (30%) off for Si, Ge and their compounds, and 44 (54%) too low for metals' oxides. It orders only 24 of 35 clear pairs of films rightly, and wrongly makes nitride faster than silica in dilute HF, and Ge slower than Si in H₂O₂.", "A metal starts with at most four neighbours here, fewer than it has in many solids, and so may react far more easily than its film. Its levels include its uptake of water, which is taken to be fast, so they aren't like for like with a nonmetal's. It can take up only the case's own few waters, which it shares with any second metal, so it may still have too few.", {"for": ["HF with H₃O⁺", "HCl"], "about": "The etchant's parts start together, and the cost of bringing them together from a dilute bath is left out."}], "members": [{"member": "HF", "ωB97M-V": -31.9, "PBE0-D3(BJ)": -17.3, "r²SCAN-D4": -38.4, "LC-ωPBE-D3(BJ)": -23.8, "ωB97M-V in C-PCM": -42.6}, {"member": "F⁻", "ωB97M-V": -8.4, "PBE0-D3(BJ)": -1.7, "r²SCAN-D4": -19.4, "LC-ωPBE-D3(BJ)": 2.3, "ωB97M-V in C-PCM": -32.4}, {"member": "HF₂⁻", "ωB97M-V": -18.5, "PBE0-D3(BJ)": -6.8, "r²SCAN-D4": -34.5, "LC-ωPBE-D3(BJ)": -7.0, "ωB97M-V in C-PCM": -48.6}, {"member": "HF with H₃O⁺", "ωB97M-V": -85.3, "PBE0-D3(BJ)": -64.6, "r²SCAN-D4": -82.5, "LC-ωPBE-D3(BJ)": -71.2, "ωB97M-V in C-PCM": -104.1}, {"member": "H₃PO₄", "ωB97M-V": -58.6, "r²SCAN-D4": -65.1, "LC-ωPBE-D3(BJ)": -46.7, "ωB97M-V in C-PCM": -81.3}, {"member": "HCl", "ωB97M-V": -73.5, "PBE0-D3(BJ)": -54.9, "r²SCAN-D4": -69.5, "LC-ωPBE-D3(BJ)": -61.5, "ωB97M-V in C-PCM": -97.0}, {"member": "H₂O₂, keeping its O–O bond", "ωB97M-V": -6.7, "PBE0-D3(BJ)": 3.9, "r²SCAN-D4": -21.9, "LC-ωPBE-D3(BJ)": 3.6, "ωB97M-V in C-PCM": -29.3}]}, {"quantity": "the free energy of the whole reaction with the neutral reagent, between separate molecules with no explicit water at 25 °C, in kJ/mol", "methods_and_checks": ["Each cluster is a free molecule, whose name gives the bond that breaks after a dash, or as atoms 1 and 2 of its SMILES, and one step's rate isn't a film's etch rate. The functionals' values are def2-TZVPD single points by PySCF 2.15.1, in SMD water unless another continuum is named, on B3LYP-D4's structures, which a learned potential proposed, and with B3LYP-D4's vibrations. Any CCSD(T) is Psi4 1.11's DLPNO, with MP2's correction to the basis limit and ωB97M-V's solvation. The separate reactants are the cluster alone, and the etchant with its waters, each at 1 mol/L but for water, which is pure.", "Against eight measured equilibria, ωB97M-V's net reactions are 28 kJ/mol (109%) too favourable for the four in which HF replaces a borate's OH, and 6 (47%) off on average for the rest.", {"for": ["HF"], "about": "Against the NBS tables (Wagman et al., J. Phys. Chem. Ref. Data 11, Suppl. 2, 1982), ωB97M-V in SMD hydrates a lone HF 14 kJ/mol (43%) too weakly, and a water 4 kJ/mol (16%) too strongly, which by itself makes the side with HF too high."}], "members": [{"member": "HF", "note": "The form of [OH][Ga]([OH])(<-[OH2])[O][In]([OH])([OH])<-[OH2] that is used has OH(Ga) and OH(Ga)(In) in place of the named form's O(Ga)(In) and OH₂(Ga), since none was found that is clearly lower by ωB97M-V.", "ωB97M-V": -8.8, "PBE0-D3(BJ)": -3.5, "r²SCAN-D4": -4.2, "LC-ωPBE-D3(BJ)": -9.8, "CCSD(T)": -8.9, "ωB97M-V in C-PCM": 1.9}, {"member": "H₃PO₄", "note": "The form of [OH][Ga]([OH])(<-[OH2])[O][In]([OH])([OH])<-[OH2] that is used has OH(Ga) and OH(Ga)(In) in place of the named form's O(Ga)(In) and OH₂(Ga), since none was found that is clearly lower by ωB97M-V.", "ωB97M-V": -10.4, "PBE0-D3(BJ)": -9.1, "r²SCAN-D4": -6.0, "LC-ωPBE-D3(BJ)": -11.0, "CCSD(T)": -12.6, "ωB97M-V in C-PCM": 4.4}, {"member": "HCl", "note": "The form of [OH][Ga]([OH])(<-[OH2])[O][In]([OH])([OH])<-[OH2] that is used has OH(Ga) and OH(Ga)(In) in place of the named form's O(Ga)(In) and OH₂(Ga), since none was found that is clearly lower by ωB97M-V.", "ωB97M-V": -56.2, "PBE0-D3(BJ)": -56.2, "r²SCAN-D4": -50.2, "LC-ωPBE-D3(BJ)": -53.2, "CCSD(T)": -58.1, "ωB97M-V in C-PCM": -47.0}, {"member": "H₂O₂, keeping its O–O bond", "note": "The form of [OH][Ga]([OH])(<-[OH2])[O][In]([OH])([OH])<-[OH2] that is used has OH(Ga) and OH(Ga)(In) in place of the named form's O(Ga)(In) and OH₂(Ga), since none was found that is clearly lower by ωB97M-V.", "ωB97M-V": 46.4, "PBE0-D3(BJ)": 49.6, "r²SCAN-D4": 47.9, "LC-ωPBE-D3(BJ)": 50.0, "CCSD(T)": 44.5, "ωB97M-V in C-PCM": 55.3}, {"member": "oxalic acid", "note": "The form of [OH][Ga]([OH])(<-[OH2])[O][In]([OH])([OH])<-[OH2] that is used has OH(Ga) and OH(Ga)(In) in place of the named form's O(Ga)(In) and OH₂(Ga), since none was found that is clearly lower by ωB97M-V.", "ωB97M-V": -7.5, "PBE0-D3(BJ)": -7.3, "r²SCAN-D4": -4.5, "LC-ωPBE-D3(BJ)": -7.3, "CCSD(T)": -9.5, "ωB97M-V in C-PCM": 2.2}], "agreement": {"margin": 4.0, "all methods": {"on_each_member's_sign": {"agree": 2, "disagree": 1, "too_close_to_tell": 2}, "on_each_pair's_order": {"agree": 7, "disagree": 0, "too_close_to_tell": 3}}, "PBE0-D3(BJ) against ωB97M-V": {"on_each_member's_sign": {"agree": 4, "disagree": 0, "too_close_to_tell": 1}, "on_each_pair's_order": {"agree": 7, "disagree": 0, "too_close_to_tell": 3}, "mean_difference": 2.0, "mean_absolute_difference_as_percent_of_the_mean_size": 7.7, "mean_absolute_difference_in_changes_between_members_as_percent_of_their_mean_size": 6.5}, "r²SCAN-D4 against ωB97M-V": {"on_each_member's_sign": {"agree": 5, "disagree": 0}, "on_each_pair's_order": {"agree": 7, "disagree": 0, "too_close_to_tell": 3}, "mean_difference": 3.9, "mean_absolute_difference_as_percent_of_the_mean_size": 15.1, "mean_absolute_difference_in_changes_between_members_as_percent_of_their_mean_size": 5.1}, "LC-ωPBE-D3(BJ) against ωB97M-V": {"on_each_member's_sign": {"agree": 5, "disagree": 0}, "on_each_pair's_order": {"agree": 7, "disagree": 0, "too_close_to_tell": 3}, "mean_difference": 1.04, "mean_absolute_difference_as_percent_of_the_mean_size": 6.5, "mean_absolute_difference_in_changes_between_members_as_percent_of_their_mean_size": 6.2}, "CCSD(T) against ωB97M-V": {"on_each_member's_sign": {"agree": 5, "disagree": 0}, "on_each_pair's_order": {"agree": 7, "disagree": 0, "too_close_to_tell": 3}, "mean_difference": -1.62, "mean_absolute_difference_as_percent_of_the_mean_size": 6.3, "mean_absolute_difference_in_changes_between_members_as_percent_of_their_mean_size": 2.1}, "ωB97M-V in C-PCM against ωB97M-V": {"on_each_member's_sign": {"agree": 2, "disagree": 1, "too_close_to_tell": 2}, "on_each_pair's_order": {"agree": 7, "disagree": 0, "too_close_to_tell": 3}, "mean_difference": 10.7, "mean_absolute_difference_as_percent_of_the_mean_size": 41.2, "mean_absolute_difference_in_changes_between_members_as_percent_of_their_mean_size": 6.4}}}]}